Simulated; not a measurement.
{"formula": "Ba3As", "space_group": "R-3m", "property": "magnetic moments under pressure", "method": {"name": "r²SCAN+rVV10, from cells of slightly less and more volume with the shape and atoms relaxed, at 0 K", "program": "dft", "known_error": "In our tests of r²SCAN on three strongly magnetic metals, the net moment's fall with pressure was within 12% of the measured one in two of them, but three times too small in YFe₂, and in 29 crystals whose d ln m/d ln V was 1 or more, another meta-GGA found no magnetic order in half, and typically differed by a factor of two in the rest."}, "caution": "Some of these results are doubtful; see the notes after them.", "values": {"log_moment_slope_with_log_volume": -0.03, "hydrostatic_bulk_modulus_GPa": 11.8}, "structure": {"cell": {"a": 4.695, "c": 35.236}, "sites": [["Ba", "3a", 0, 0, 0], ["Ba", "6c", 0, 0, 0.2163], ["As", "3b", 0, 0, 0.5]], "relaxed_in": "r²SCAN+rVV10", "starting_structure": "a calculated one from the Alexandria database"}, "ground_state": {"method": "r²SCAN+rVV10", "program": "dft", "energy_above_hull_meV_per_atom": 70, "magnetic_order": "antiferromagnetic", "kind_of_order_is_decided_in_this_method": false}, "notes_on_the_results": {"notes": ["With 2% less and more volume (steps of 0.02 in ln V), and the shape and atoms relaxed, in the same magnetic order, the pressure changes by +0.24 and −0.23 GPa, which is a bulk modulus of 11.8 GPa. Each 1% of volume changes a by 0.29% and c by 0.41%.", "The integral of the spin density's size, which is 0.39 μB per atom, changes by +0.03% when squeezed and by −0.09% when stretched, so d ln m/d ln V is −0.03.", "Its elastic constants didn't settle whether the structure is mechanically stable, and these results are for it with its symmetry kept.", "The remaining notes are on the crystal's structure and ground state.", "The magnetic order is undecided, since the lowest states are too close to rank with confidence. DFT often gives a metal weak moments that the real one lacks, so this one's may not be real.", "In its magnetic order, a distortion shifts atoms by up to 0.04 Å, which is averaged out in the structure that is given.", "The ground state's bands, in r²SCAN+rVV10, touch or overlap only slightly, and that functional can close a real gap."]}, "run_times": {"this_property": ["r²SCAN+rVV10 relaxation in a fixed cell, 5 runs (16 atoms, 121 k-points, spin-polarised): from 43 s (1 step) to 86 s (3 steps) on 16 vCPUs (AMD EPYC), summing to 5.5 min."]}}